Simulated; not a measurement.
{"formula": "CoCr2Se4", "space_group": "C2/m", "property": "effective masses", "method": {"name": "r²SCAN without spin–orbit coupling or phonons, as the bare bands' conductivity masses, averaged over each edge's carriers at 300 K", "program": "The DFT code and BoltzTraP2 26.3.1", "known_error": "We have no test on magnets or on bands as narrow as its electrons', whose masses depend strongly on the functional, and whose real carriers often hop as small polarons."}, "notes": ["A carrier's mass is the harmonic mean over directions.", "The distance to the next band is the least at one k-point, among the states within 0.1 eV of the edge.", "The moments are held in their order, which a real crystal may have lost at 300 K. Another order, even of nearly the same energy, can halve or double a heavy mass.", "Values are capped at 50 mₑ. A heavier mass is only rough, and the interpolation's noise can make it far too light.", "The remaining notes are on the crystal's structure and ground state.", "A real form can lie above another if it is made at high pressure or temperature. DFT can also misrank two forms, as r²SCAN puts rutile above anatase, and hcp Co above bcc.", "r²SCAN's large moments can open a gap in a chalcogenide or pnictide of Fe, Co or Ni that is really a metal, as FeSe is, though a real gap may also be over twice as wide.", "r²SCAN can choose the wrong magnetic order, or give one to a crystal that really has none."], "caution": "Some of these results are doubtful; see the notes after them.", "structure": {"cell": {"a": 13.138, "b": 3.648, "c": 6.288, "beta": 118.11}, "sites": [["Co", "2a", 0, 0, 0], ["Cr", "4i", 0.2562, 0, 0.2748], ["Se", "4i", 0.1212, 0, 0.4527], ["Se", "4i", 0.3663, 0, 0.0283]], "relaxed_in": "r²SCAN", "starting_structure": "a calculated one from the Materials Project"}, "values": {"electron_mass_mₑ": 7.0, "electron_masses_by_direction_mₑ": {"along b": 3.0, "along a": 11, "normal to the ab plane": "over 50"}, "electron_density_of_states_mass_mₑ": 10, "effective_density_of_conduction_states_at_300_K_per_cm3": 8.1e+20, "distance_to_the_next_conduction_band_of_its_spin_eV": 0.4, "hole_mass_mₑ": 0.85, "hole_masses_by_direction_mₑ": {"along b": 0.62, "at 5° from the normal to the ab plane": 0.78, "at 5° from a": 1.6}, "hole_density_of_states_mass_mₑ": 2.0, "effective_density_of_valence_states_at_300_K_per_cm3": 7.2e+19, "distance_to_the_next_valence_band_of_its_spin_eV": 0.0}, "ground_state": {"method": "r²SCAN", "program": "dft", "energy_above_hull_meV_per_atom": 35, "magnetic_order": "antiferromagnetic"}, "notes_on_the_results": {"notes": ["Electrons: 2.96 mₑ along b, 11.4 along a and 260 normal to the ab plane, with a harmonic mean of 6.99. Their density-of-states mass, with all bands and valleys, is 10.2 mₑ. At the edge's own wavevector, the next band of its spin lies 0.58 eV higher. Among the states within 0.1 eV of the edge, that vertical distance falls to about 0.40 eV.", "The gap of these bands, 0.43 eV, is well under HSE06's, 1.31, but HSE06 can overstate the gaps of such compounds, so either may be the nearer.", "The real crystal may be a metal, without these band edges.", "The magnetic cell is twice as large as the crystal's primitive cell. That folds the bands, so the next band can be the same one, brought from another wavevector.", "The remaining notes are on the crystal's structure and ground state.", "The crystal lies 35 meV per atom above another structure of this formula, one from our own calculations in space group Fd-3m."]}, "run_times": {"this_property": ["r²SCAN single point with band energies, 6 runs (14 atoms, 180 k-points, spin-polarised): from 21 s (bands at 2 k-points) to 1.8 min (bands at 283 k-points) on 16 vCPUs (AMD EPYC), summing to 5.7 min.", "BoltzTraP2, band interpolation and Boltzmann transport (14 atoms, 10 bands, 574 irreducible k-points): 5 s on 4 vCPUs (AMD EPYC).", "Together these used 92 vCPU-minutes."]}}